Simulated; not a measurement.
{"film": "amorphous In–Ga oxide (In:Ga = 1:5)", "defect": "an oxygen vacancy", "method": "Plane-wave PAW DFT in VASP 6.6.1, with the potentials In_d, Ga_d_GW, Zn, O and H, at 450 eV, in a periodic amorphous cell of about 72 metal atoms, made self-consistent at the one k-point (¼, ¼, ¼). Each run begins with a rough one in PBEsol, which in a charged cell gives a BRMIX warning, as it starts from neutral atoms. Every run is a single point at a structure that r²SCAN relaxed in our DFT code, in a cell that a learned potential had quenched. A defect's structure is a minimum from a search about one site. It needn't be the lowest there, nor its charge the stable one. The cell has one defect for about 100 O, and a uniform background cancels any charge. Its O are matched to the perfect film's by the least movement, which also names any vacant site, and a distance from the defect is from the nearest of that site and its H. The O K edge is the absorption of X-rays by one O's 1s electron, in the dipole approximation, as the mean of three polarisations. The cell is made self-consistent, without spin, with a whole 1s electron or half of one taken from that O and from the cell, in the meta-GGA r²SCAN or LAK. With that density held, the empty levels are found at four special k-points. A line's energy is its level, plus the cost in total energy of the whole hole in the same functional, plus one constant for each method, which puts crystalline ZnO's highest peak at 537.6 eV, the median of seven published spectra, which span 1.1 eV. Lines are Gaussians, 1 eV wide at half height, and there are no vibrations or excitations of a second electron. Everything is for 528 to 548 eV. The edge is where the cross-section first reaches 0.25 Mb, the mean energy is weighted by it, and a peak is a maximum that stands out by 3% of the highest. An initial-state shift is the depth of r²SCAN's 1s level with no hole, less the mean in the perfect cell. For that, the levels of the half of the atoms that lie furthest from the defect are aligned with the perfect cell's. The O is the hydroxyl's, or at a vacancy the one within 4 Å whose level the vacancy changes most, up or down. It's compared with the O at the same site of the perfect film. A film's spectrum would be the mean over all its O. In, Ga and Zn count as bonded to O within 2.65, 2.35 and 2.5 Å, and to H within 2.45, 2.2 and 2.25, and H to O within 1.3.", "film's_making": "The film is modelled by 8 cubic, periodic and stoichiometric cells of 180 atoms, with no surface and no hydrogen of their own. A learned potential cooled each from a melt, at 10 K/ps from 1,900 to 700 K, at no pressure. r²SCAN relaxed the cells to zero pressure, though a cube keeps a shear stress of about 1 GPa, and aged them: it put a vacancy (neutral, and +2) or a proton at each O, or a hydride beside each metal atom, relaxed, undid that and relaxed again, and kept any form that was over 0.04 eV lower with no O–O or metal–metal bond. A wider search can still find lower ones. A sputtered or ALD film isn't made so, and its structure may differ.", "known_errors": "At three sites in r²SCAN with a whole hole, a 3×3×3 mesh in place of the four k-points changed the cross-section by 1% on average, and moved the edge and peaks by at most 0.1 eV, though a faint peak can come or go. No larger cell was tried, and no second code has repeated a spectrum.", "lab_check": "Six measured peaks of crystalline β-Ga₂O₃, In₂O₃ and Mg(OH)₂ were compared with our nearest ones. On the scale that we had fixed beforehand, from the highest peaks of ZnO and MgO, r²SCAN's with a whole hole were 1.0 eV off on average, or 30% of the peaks' spacing, which misses our bar of 15%. That matched different peaks of MgO, so after seeing the spectra we set the scale here on ZnO alone. On it the miss is 0.5 eV (15%) with a whole hole in either functional, which is no fresh test. Half a hole does as well on the oxides, but gives no separate first peak in the hydroxide. The heights weren't checked, and we found no measured spectrum of a film like these or of a defect.", "series": "O K edges: oxygen vacancies in amorphous In–Ga oxide (In:Ga = 1:5)", "cell": {"name": "cell 1, site 81", "atoms_with_no_defect": "In12 Ga60 O108", "side_Å": 12.97, "film's_density_g/cm³": 5.5}, "charge": "0", "metals_about_the_vacant_site_in_the_perfect_film": "InGa3", "atoms_within_4_Å_of_the_defect_or_described_below,_by_their_numbers_in_this_cell,_xyz_in_Å": "the vacant site: 0.00 0.00 0.00; Ga 23: 0.39 0.63 1.05; In 6: 1.53 -1.42 -0.52; O 133: -1.31 1.39 1.28; Ga 60: 0.48 1.47 -1.81; O 177: 0.67 2.31 -0.12; O 161: -0.58 -2.63 -0.16; O 78: 1.95 0.38 -1.85; O 175: -0.81 0.43 -2.72; Ga 45: -2.27 -1.91 0.11; O 104: 0.75 0.19 2.87; O 118: -2.69 -0.84 -1.44; O 101: -2.44 -1.20 1.80; In 7: -1.44 3.16 0.22; O 166: 2.02 -2.63 1.14; Ga 69: -2.75 0.64 2.28; Ga 54: -0.40 -1.18 3.44; Ga 63: -2.65 0.96 -2.35; O 171: -1.89 2.65 -1.78; Ga 61: -0.59 -1.10 -3.74; O 90: 3.48 -0.43 1.88", "O": "atom 101", "is": "the most changed O within 4 Å", "neighbours_(and_how_many_O_each_metal_has)": "Ga at 1.84 Å (4 O), Ga at 1.93 Å (6 O), Ga at 1.93 Å (5 O)", "from_the_defect_Å": 3.26, "in_the_perfect_film": "Ga at 1.88 Å (4 O), Ga at 1.98 Å (6 O), Ga at 2.00 Å (5 O), Ga at 2.30 Å (5 O)", "moved_from_there_Å": 0.31, "initial-state_shift_in_r²SCAN_eV": 0.21, "of_which_the_change_from_the_perfect_film_eV": -0.45, "absorption_in_the_perfect_film": {"cross-section_in_Mb_at_every_0.5_eV_from_528_eV": {"r²SCAN, whole hole": "0.00 0.00 0.00 0.00 0.00 0.00 0.00 0.01 0.03 0.11 0.27 0.47 0.70 1.03 1.45 1.55 1.32 1.00 0.86 0.92 0.90 0.71 0.60 0.64 0.64 0.55 0.47 0.43 0.45 0.45 0.40 0.36 0.34 0.32 0.31 0.28 0.25 0.26 0.26 0.26 0.28", "r²SCAN, half a hole": "0.00 0.00 0.00 0.00 0.00 0.00 0.00 0.02 0.05 0.12 0.21 0.36 0.54 0.85 1.22 1.37 1.34 1.23 1.14 1.23 1.20 0.99 0.92 0.95 0.85 0.69 0.60 0.58 0.60 0.57 0.53 0.49 0.45 0.44 0.39 0.33 0.31 0.30 0.30 0.32 0.32", "LAK, whole hole": "0.00 0.00 0.00 0.00 0.00 0.00 0.00 0.01 0.05 0.14 0.29 0.47 0.67 1.00 1.41 1.49 1.29 1.02 0.86 0.90 0.86 0.66 0.55 0.60 0.60 0.52 0.46 0.42 0.43 0.43 0.40 0.37 0.34 0.32 0.30 0.27 0.25 0.26 0.26 0.26 0.28"}, "peaks_in_eV_(and_Mb)": {"r²SCAN, whole hole": "535.3 (1.57), 537.7 (0.94), 539.7 (0.66)", "r²SCAN, half a hole": "535.6 (1.37), 537.7 (1.25)", "LAK, whole hole": "535.3 (1.51), 537.7 (0.91), 539.7 (0.62)"}, "edge_eV": {"r²SCAN, whole hole": 532.94, "r²SCAN, half a hole": 533.15, "LAK, whole hole": 532.87}, "mean_energy_eV": {"r²SCAN, whole hole": 538.53, "r²SCAN, half a hole": 538.99, "LAK, whole hole": 538.51}}, "absorption_with_the_defect": {"cross-section_in_Mb_at_every_0.5_eV_from_528_eV": {"r²SCAN, whole hole": "0.00 0.00 0.00 0.00 0.00 0.00 0.00 0.01 0.05 0.20 0.38 0.48 0.62 0.86 1.00 0.94 0.99 1.10 1.05 0.99 0.98 0.94 0.80 0.61 0.54 0.56 0.54 0.55 0.63 0.61 0.48 0.35 0.32 0.32 0.32 0.32 0.32 0.33 0.34 0.34 0.35", "r²SCAN, half a hole": "0.00 0.00 0.00 0.00 0.00 0.00 0.00 0.02 0.08 0.18 0.29 0.41 0.56 0.76 0.83 0.78 0.93 1.15 1.15 1.05 1.15 1.28 1.12 0.86 0.76 0.69 0.67 0.73 0.83 0.83 0.65 0.51 0.46 0.43 0.39 0.37 0.37 0.37 0.38 0.41 0.41", "LAK, whole hole": "0.00 0.00 0.00 0.00 0.00 0.00 0.00 0.01 0.07 0.22 0.38 0.45 0.60 0.84 0.95 0.88 0.95 1.09 1.07 1.01 0.96 0.88 0.74 0.57 0.50 0.54 0.52 0.52 0.59 0.59 0.49 0.36 0.32 0.32 0.32 0.31 0.32 0.32 0.32 0.33 0.34"}, "peaks_in_eV_(and_Mb)": {"r²SCAN, whole hole": "535.0 (1.00), 536.6 (1.10), 542.2 (0.64)", "r²SCAN, half a hole": "534.9 (0.84), 536.7 (1.18), 538.5 (1.28), 542.2 (0.85)", "LAK, whole hole": "534.9 (0.95), 536.6 (1.10), 542.3 (0.61)"}, "edge_eV": {"r²SCAN, whole hole": 532.63, "r²SCAN, half a hole": 532.81, "LAK, whole hole": 532.57}, "mean_energy_eV": {"r²SCAN, whole hole": 538.96, "r²SCAN, half a hole": 539.43, "LAK, whole hole": 538.96}}, "change_from_the_perfect_film_eV": {"edge": {"r²SCAN, whole hole": -0.31, "r²SCAN, half a hole": -0.33, "LAK, whole hole": -0.31}, "mean energy": {"r²SCAN, whole hole": 0.43, "r²SCAN, half a hole": 0.45, "LAK, whole hole": 0.45}}, "run_times": ["r²SCAN ground state, with core levels and field gradients, in VASP, 2 runs (179 to 180 atoms): 590 to 888 s each on 16 vCPUs (Intel Xeon).", "r²SCAN single point with a core hole, and its absorption at that density, in VASP, 2 runs (179 to 180 atoms): 3,068 to 4,036 s each on 16 vCPUs (AMD EPYC).", "r²SCAN single point with half a core hole, and its absorption at that density, in VASP, 2 runs (179 to 180 atoms): 2,313 to 2,440 s each on 16 vCPUs (AMD EPYC).", "LAK single point with a core hole, and its absorption at that density, in VASP, 2 runs (179 to 180 atoms): 2,256 to 2,572 s each on 16 vCPUs (AMD EPYC, Intel Xeon).", "LAK ground state, with core levels and field gradients, in VASP, 2 runs (179 to 180 atoms): 637 to 873 s each on 16 vCPUs (AMD EPYC)."]}